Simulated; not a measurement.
{"material": "amorphous SiO₂/largely crystalline HfO₂ with an oxide layer of 75% Ba and 25% Po", "family": "dipole layers between amorphous silica and largely crystalline hafnia", "design": {"dopant": "Ba", "codopant": "Po", "share": 25}, "added_cations_1e14_per_cm2": {"Ba": 5.44, "Po": 1.81}, "method": "Learned potentials made this structure. NEP89 quenched the two films, and PET-MAD relaxed them, and then, with every mass set to 25 u, melted the middle of the stack at 5000 K, held it at 3200 K for 4.5 ps, cooled it to 1400 K in 9 ps and then to 100 K, and relaxed it. r²SCAN at 500 eV (PAW, Γ point, dipole correction) then relaxed it for up to 12 steps, towards 0.12 eV/Å. Atoms tagged 0 stayed where the potentials put them, and those tagged 2 moved as one body. The undoped stacks' and crystalline oxides' values were calculated beforehand in the DFT code, with the same PAW files. A threshold shift is the vacuum step of a blank, which is the same stack with a layer of HfO₂, less this stack's.", "check_against_measurements": "This method missed its check: for six elements, differences between mean shifts were 0.32 V off, where 0.25 was allowed and predicting no change gives 0.44. That supports a large change's direction, and not its size. The other quantities are unchecked. No measured shift was compared for Ba. No measured shift was compared for Po.", "limits": "There is no silicon channel, gate metal or fixed charge, and the layer was put at the interface by hand. The potentials have no explicit long-range electrostatics. PET-MAD's energies favour large dipoles more than r²SCAN's do, so it probably exaggerates differences between layers. The slab's free faces can set its gap. The melt's height is fixed by an assumed volume for each oxide, which the added thickness mostly repeats.", "note": "This is one small glass. Its step scatters from glass to glass by 0.6 to 1.2 V, depending on the layer, so only the mean of many is a prediction. A state's shares are as the DFT code divides it among the atoms, and another division would give other shares.", "zero_of_the_shifts": "The blank only adds HfO₂ to HfO₂, which should shift nothing, yet its vacuum step lies 0.26 ± 0.05 V from that of the stack with no layer, for an unknown cause. So the zero of these shifts is unsure by about that much, and those from the blank were mostly more negative than the measured ones.", "threshold_shift_of_all_cells_V": {"mean": -1.208, "standard_error": 0.083, "cells": 128, "mean_from_the_stack_with_no_layer": -0.944}, "r2SCAN": {"vacuum_step_hafnia_less_silica_eV": -0.545, "slab_gap_eV": 3.528, "highest_filled_state_shares": {"O": 0.95, "Si": 0.0, "Hf": 0.04, "Ba": 0.0, "Po": 0.0}, "lowest_empty_state_shares": {"O": 0.51, "Si": 0.02, "Hf": 0.03, "Ba": 0.02, "Po": 0.4}, "threshold_shift_V": -0.843, "largest_force_left_eV_per_angstrom": 0.025, "dopants": {"Ba": {"effective_coordination_number": 5.24, "oxygen_bond_angstrom": 2.663, "share_of_its_oxygens_on_Si": 0.34, "share_of_its_oxygens_on_Hf": 0.69}, "Po": {"effective_coordination_number": 3.78, "oxygen_bond_angstrom": 2.118, "share_of_its_oxygens_on_Si": 0.38, "share_of_its_oxygens_on_Hf": 0.75}}, "Si_O_Si_bridges": 43, "oxygens_on_one_Si": 10, "O_O_bonds": 0}, "structure_from_the_learned_potentials": {"cell_angstrom": [10.5, 10.5, 30.0], "elements": "O O O Si O O Si Si O O O O O O Si O O Si Si O O O Si O O Si Si Si Si O O O Si Si O O O O O O O O O Si O Si O O O O O O Si Si Si O Si O Si O Si O O Si O Si Si O O O O O O O Hf O O O Hf O O O Hf O O O O Hf Hf Hf O Hf Hf Hf O Hf Hf O Hf O Hf Hf O O O Hf Hf O O O O O Hf O O O Hf O O O Hf Hf O Hf O Hf Hf O O O O O O O O O Hf O O O O O O O Ba O Po O O Ba O Ba O Ba O O O O Ba Po O Ba", "tags": "001010111011001110000110000011110101011110001100110011000111111100001100212122211211121222112121112111212212211112122212222121111112221122221212111111111111111111", "positions_angstrom": [[1.993, 1.491, 9.053], [4.124, 2.274, 7.656], [2.059, 9.809, 12.178], [9.264, 4.665, 6.132], [8.751, 8.803, 10.081], [5.684, 2.677, 5.624], [4.968, 8.997, 9.342], [3.733, 4.449, 11.199], [8.362, 0.798, 10.534], [8.797, 4.752, 7.686], [7.573, 8.642, 12.469], [0.729, 5.722, 9.734], [2.145, 7.383, 8.116], [10.11, 0.345, 8.808], [5.885, 6.163, 9.734], [10.047, 9.477, 12.389], [3.459, 3.518, 9.914], [0.971, 0.713, 8.045], [4.201, 2.12, 6.05], [4.209, 0.537, 5.688], [8.827, 8.846, 6.141], [4.748, 3.615, 12.175], [8.741, 10.262, 9.364], [0.707, 1.694, 6.762], [6.186, 9.282, 6.121], [2.077, 8.446, 6.883], [9.853, 7.606, 6.451], [4.667, 9.713, 6.509], [5.091, 2.051, 12.499], [4.452, 9.221, 13.046], [8.935, 2.594, 12.574], [5.302, 7.438, 8.865], [0.854, 7.152, 9.08], [8.793, 1.856, 14.109], [7.365, 2.613, 7.755], [6.607, 4.907, 9.003], [4.688, 10.034, 8.097], [3.757, 9.164, 10.391], [0.002, 4.01, 16.44], [0.882, 8.23, 10.38], [4.91, 2.015, 14.12], [10.065, 7.369, 8.077], [2.804, 2.816, 5.477], [7.881, 3.848, 8.673], [4.101, 0.994, 11.764], [8.033, 2.171, 11.277], [1.689, 9.894, 7.488], [1.978, 3.761, 7.754], [2.534, 4.836, 12.145], [7.006, 6.842, 10.753], [3.549, 8.567, 6.208], [7.71, 10.076, 8.144], [3.657, 9.908, 11.853], [1.389, 7.484, 14.621], [2.926, 2.761, 8.623], [8.186, 3.61, 5.458], [1.425, 3.113, 6.369], [6.249, 9.368, 10.287], [8.747, 9.421, 13.33], [8.201, 0.378, 13.713], [7.413, 8.417, 10.876], [10.309, 1.669, 14.622], [6.551, 1.958, 11.826], [0.903, 8.703, 11.931], [9.304, 6.249, 5.715], [7.235, 2.443, 6.133], [7.643, 9.903, 6.534], [7.726, 0.898, 5.842], [8.363, 3.358, 10.155], [4.669, 5.714, 10.715], [0.268, 4.088, 5.798], [0.856, 7.983, 5.9], [8.394, 4.82, 24.489], [7.21, 7.66, 19.551], [1.85, 3.067, 24.113], [0.194, 2.113, 18.228], [8.391, 1.321, 24.485], [0.378, 10.068, 22.728], [9.764, 8.318, 23.014], [4.548, 1.366, 20.976], [5.305, 9.674, 18.271], [0.376, 3.07, 22.726], [0.776, 2.143, 16.266], [1.094, 8.987, 15.078], [9.913, 4.885, 20.933], [3.101, 10.075, 22.53], [7.199, 0.874, 19.936], [1.85, 10.068, 24.115], [1.85, 6.567, 24.109], [7.101, 6.568, 24.117], [2.953, 7.066, 14.844], [3.563, 2.859, 20.053], [4.516, 8.32, 23.012], [1.002, 5.416, 17.447], [3.144, 8.32, 24.481], [4.3, 10.11, 19.919], [8.776, 6.474, 20.251], [1.7, 2.009, 20.369], [7.097, 3.068, 24.114], [8.039, 7.069, 16.708], [7.119, 2.943, 20.408], [0.063, 3.164, 19.943], [0.701, 1.319, 24.541], [0.387, 6.593, 15.594], [3.144, 4.818, 24.48], [9.764, 1.318, 23.014], [8.778, 10.202, 20.345], [5.953, 8.322, 24.542], [5.626, 3.067, 22.724], [7.876, 9.621, 17.128], [9.681, 1.376, 20.917], [4.287, 4.875, 20.814], [1.384, 0.496, 18.88], [3.103, 6.57, 22.526], [9.567, 8.231, 20.92], [5.629, 6.57, 22.727], [4.512, 1.318, 23.014], [0.703, 4.821, 24.539], [2.392, 6.91, 17.755], [8.352, 10.069, 22.53], [7.099, 10.068, 24.114], [9.762, 4.819, 23.014], [8.394, 8.318, 24.487], [3.94, 6.411, 16.632], [0.703, 8.316, 24.54], [5.53, 6.381, 20.243], [6.514, 8.159, 17.604], [2.492, 9.48, 19.631], [9.97, 6.289, 18.588], [5.232, 7.91, 16.046], [8.538, 3.293, 19.161], [8.351, 6.568, 22.531], [0.379, 6.568, 22.72], [5.952, 4.818, 24.538], [2.67, 2.202, 15.589], [10.138, 9.948, 18.976], [4.515, 4.818, 23.01], [5.95, 1.318, 24.54], [3.097, 3.064, 22.526], [3.143, 1.32, 24.489], [7.123, 5.178, 20.52], [8.348, 3.072, 22.53], [4.652, 8.19, 20.81], [5.63, 10.069, 22.721], [6.52, 1.312, 17.347], [7.877, 2.569, 15.189], [9.6, 8.447, 16.517], [1.434, 0.337, 16.932], [8.836, 8.469, 14.617], [7.962, 4.559, 16.811], [5.573, 3.118, 19.225], [0.1, 4.954, 11.841], [5.256, 6.422, 18.258], [3.387, 10.069, 15.439], [1.581, 4.367, 19.128], [1.032, 7.394, 12.965], [3.485, 1.298, 18.706], [2.732, 4.724, 16.391], [5.46, 7.055, 13.51], [3.58, 3.779, 14.663], [5.119, 4.978, 15.45], [1.796, 7.139, 20.327]]}, "structure_after_r2SCAN": {"cell_angstrom": [10.5, 10.5, 30.0], "elements": "O O O Si O O Si Si O O O O O O Si O O Si Si O O O Si O O Si Si Si Si O O O Si Si O O O O O O O O O Si O Si O O O O O O Si Si Si O Si O Si O Si O O Si O Si Si O O O O O O O Hf O O O Hf O O O Hf O O O O Hf Hf Hf O Hf Hf Hf O Hf Hf O Hf O Hf Hf O O O Hf Hf O O O O O Hf O O O Hf O O O Hf Hf O Hf O Hf Hf O O O O O O O O O Hf O O O O O O O Ba O Po O O Ba O Ba O Ba O O O O Ba Po O Ba", "tags": "001010111011001110000110000011110101011110001100110011000111111100001100212122211211121222112121112111212212211112122212222121111112221122221212111111111111111111", "positions_angstrom": [[1.993, 1.491, 9.053], [4.124, 2.274, 7.656], [2.082, 9.875, 12.093], [9.264, 4.665, 6.132], [8.762, 8.756, 10.023], [5.684, 2.677, 5.624], [4.978, 8.976, 9.319], [3.746, 4.452, 11.161], [8.391, 0.75, 10.537], [8.797, 4.752, 7.686], [7.644, 8.539, 12.415], [0.729, 5.739, 9.769], [2.145, 7.383, 8.116], [10.11, 0.345, 8.808], [5.876, 6.15, 9.68], [10.081, 9.483, 12.29], [3.485, 3.521, 9.887], [0.971, 0.713, 8.045], [4.201, 2.12, 6.05], [4.209, 0.537, 5.688], [8.827, 8.846, 6.141], [4.784, 3.612, 12.101], [8.755, 10.235, 9.354], [0.707, 1.694, 6.762], [6.186, 9.282, 6.121], [2.077, 8.446, 6.883], [9.853, 7.606, 6.451], [4.667, 9.713, 6.509], [5.146, 2.041, 12.409], [4.481, 9.219, 12.97], [8.974, 2.538, 12.546], [5.311, 7.426, 8.807], [0.854, 7.152, 9.08], [8.806, 1.731, 14.04], [7.365, 2.613, 7.755], [6.587, 4.877, 8.979], [4.688, 10.034, 8.097], [3.764, 9.132, 10.353], [0.176, 3.891, 16.186], [0.903, 8.291, 10.297], [5.018, 1.999, 14.024], [10.065, 7.369, 8.077], [2.804, 2.816, 5.477], [7.881, 3.848, 8.673], [4.15, 0.995, 11.666], [8.087, 2.148, 11.235], [1.689, 9.894, 7.488], [1.978, 3.761, 7.754], [2.551, 4.8, 12.122], [7.012, 6.801, 10.689], [3.549, 8.567, 6.208], [7.71, 10.076, 8.144], [3.68, 9.92, 11.795], [1.592, 7.397, 14.462], [2.926, 2.761, 8.623], [8.186, 3.61, 5.458], [1.425, 3.113, 6.369], [6.257, 9.323, 10.275], [8.802, 9.37, 13.254], [8.137, 0.295, 13.6], [7.435, 8.369, 10.826], [10.293, 1.398, 14.546], [6.583, 1.978, 11.708], [0.956, 8.741, 11.851], [9.304, 6.249, 5.715], [7.235, 2.443, 6.133], [7.643, 9.903, 6.534], [7.726, 0.898, 5.842], [8.41, 3.346, 10.128], [4.656, 5.732, 10.669], [0.268, 4.088, 5.798], [0.856, 7.983, 5.9], [8.785, 4.715, 24.231], [7.477, 7.544, 19.332], [2.241, 2.962, 23.855], [0.431, 2.04, 18.049], [8.783, 1.216, 24.227], [0.77, 9.964, 22.47], [10.156, 8.213, 22.757], [4.912, 1.275, 20.714], [5.516, 9.532, 18.138], [0.768, 2.965, 22.468], [0.887, 1.992, 16.069], [1.367, 8.877, 14.992], [10.272, 4.851, 20.694], [3.492, 9.97, 22.272], [7.54, 0.826, 19.742], [2.242, 9.963, 23.858], [2.242, 6.462, 23.851], [7.492, 6.463, 23.859], [3.132, 6.856, 14.617], [3.891, 2.749, 19.822], [4.908, 8.215, 22.754], [1.175, 5.325, 17.161], [3.536, 8.215, 24.224], [4.48, 9.991, 19.758], [9.067, 6.385, 20.031], [2.048, 1.969, 20.132], [7.489, 2.962, 23.856], [8.224, 6.961, 16.527], [7.39, 2.856, 20.204], [0.374, 3.106, 19.75], [1.093, 1.214, 24.284], [0.583, 6.451, 15.352], [3.536, 4.712, 24.222], [10.156, 1.213, 22.756], [9.072, 10.095, 20.093], [6.345, 8.217, 24.284], [6.018, 2.962, 22.466], [8.079, 9.531, 16.971], [10.13, 1.174, 20.633], [4.618, 4.741, 20.556], [1.572, 0.404, 18.71], [3.494, 6.465, 22.268], [9.902, 8.127, 20.661], [6.02, 6.465, 22.469], [4.903, 1.212, 22.756], [1.095, 4.716, 24.281], [2.565, 6.853, 17.481], [8.744, 9.964, 22.273], [7.491, 9.963, 23.856], [10.154, 4.714, 22.756], [8.786, 8.213, 24.229], [4.15, 6.31, 16.455], [1.095, 8.211, 24.282], [5.833, 6.287, 20.033], [6.712, 8.061, 17.412], [2.667, 9.382, 19.479], [10.176, 6.229, 18.31], [5.404, 7.835, 15.864], [8.858, 3.239, 19.037], [8.742, 6.463, 22.273], [0.77, 6.463, 22.462], [6.344, 4.713, 24.281], [2.705, 2.136, 15.283], [10.346, 9.789, 18.638], [4.907, 4.713, 22.752], [6.342, 1.213, 24.282], [3.489, 2.959, 22.269], [3.535, 1.215, 24.232], [7.419, 5.082, 20.318], [8.74, 2.967, 22.272], [4.946, 8.088, 20.581], [6.022, 9.964, 22.463], [6.562, 1.202, 17.152], [7.932, 2.487, 15.12], [9.769, 8.348, 16.422], [1.631, 0.241, 16.776], [9.047, 8.436, 14.514], [8.088, 4.456, 16.752], [5.913, 3.037, 18.92], [0.116, 4.989, 11.917], [5.473, 6.32, 18.06], [3.59, 10.018, 15.39], [1.776, 4.339, 18.875], [1.163, 7.406, 12.819], [3.766, 1.162, 18.47], [2.974, 4.57, 16.313], [5.506, 6.999, 13.348], [3.681, 3.752, 14.513], [5.285, 4.889, 15.256], [2.114, 6.932, 20.08]]}, "run_times": ["melt and quench of 2 cells with the learned potential PET-MAD, 64 runs (162 atoms): 1,970 to 12,846 s each on 4 vCPUs (AMD EPYC, Intel Xeon).", "r²SCAN relaxation, 128 runs (162 atoms): 371 to 2,532 s each on 16 vCPUs (AMD EPYC, Intel Xeon).", "HSE06 single point, 4 runs (162 atoms): 584 to 1,464 s each on 16 vCPUs (AMD EPYC, Intel Xeon)."]}